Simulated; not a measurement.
{"formula": "Ga2(TeO3)3·3H2O", "space_group": "R3c", "property": "spin–orbit splittings at the band edges", "method": {"name": "r²SCAN with spin–orbit coupling", "program": "dft", "known_error": "In our tests on 11 semiconductors with no atom heavier than tellurium, r²SCAN's split-off energies were typically 5% under the measured ones (in Carrier and Wei, arXiv:cond-mat/0403409), while its gaps are usually too narrow, and its spin splittings have had only one test against measurement (Sakano et al., arXiv:1205.3005)."}, "notes": ["The bands, and so the gap, were made self-consistent with spin–orbit coupling, with no atom moved.", "Coordinates of k are in the reciprocal axes of the conventional cell.", "The remaining notes are on the crystal's structure and ground state.", "The gap in r²SCAN is typically 20 to 30% too narrow, by our tests."], "structure": {"cell": {"a": 9.426, "c": 19.971}, "sites": [["Ga", "6a", 0, 0, 0], ["Ga", "6a", 0, 0, 0.2449], ["H", "18b", 0.038, 0.4534, 0.1151], ["H", "18b", 0.1034, 0.1854, 0.393], ["Te", "18b", 0.1488, 0.3882, 0.2865], ["O", "18b", 0.0433, 0.1819, 0.4337], ["O", "18b", 0.0364, 0.1915, 0.7992], ["O", "18b", 0.177, 0.4785, 0.7165], ["O", "18b", 0.1775, 0.4839, 0.8551]], "relaxed_in": "r²SCAN", "starting_structure": "a measured one from the Crystallography Open Database"}, "values": {"r²SCAN_gap_without_the_coupling_eV": 4.4, "r²SCAN_gap_with_the_coupling_eV": 4.35, "valence_top_at": "near k = (0.42, 0, 0.42)", "conduction_bottom_at": "near k = (0.04, 0, 0.42)", "valence_spin_splitting_meV": 3, "conduction_spin_splitting_meV": 11}, "ground_state": {"method": "r²SCAN", "program": "dft", "energy_above_hull_meV_per_atom": 15, "magnetic_order": "none"}, "notes_on_the_results": {"notes": ["Without the coupling, neither edge is a threefold level that lies clear of the other bands, so no split-off energy is given.", "Spins at the valence edge: the band's two branches lie 3.0 meV apart. The edge lies 0.069 Å⁻¹ from the zone-boundary point k = (0.5, 0, 0.5), where time reversal makes them meet, and 2.7 meV higher than the band there. The mean of the two branches is higher at the edge too, and without the coupling the edge already lies 0.08 Å⁻¹ from that point. So it has been moved by something besides the splitting, and no linear coefficient describes it. Close to that point the band's branches part by 2αk, with α of 0.09 eV Å roughly along [2 1 2] and next to nothing across it, which doesn't count as the edge's.", "Spins at the conduction edge: the band's two branches lie 11 meV apart. The edge lies 0.135 Å⁻¹ from Γ, where time reversal makes them meet, and 16 meV lower than the band there. That is more than the splitting, so the edge has been moved by something else, and no linear coefficient describes it. Close to Γ the band's branches part by 2αk, with α of 0.18 eV Å across [0 0 1] and next to nothing along it, which doesn't count as the edge's."]}, "run_times": {"this_property": ["r²SCAN+SOC single point with band energies (46 atoms, 3×3×3 k-mesh, with a search for the band edges over many further k-points): 1.9 min on 16 vCPUs (AMD EPYC)."]}}